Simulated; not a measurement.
{"material": "amorphous SiO₂/largely crystalline HfO₂ with an oxide layer of 75% Al and 25% B", "family": "dipole layers between amorphous silica and largely crystalline hafnia", "design": {"dopant": "Al", "codopant": "B", "share": 25}, "added_cations_1e14_per_cm2": {"Al": 5.44, "B": 1.81}, "method": "Learned potentials made this structure. NEP89 quenched the two films, and PET-MAD relaxed them, and then, with every mass set to 25 u, melted the middle of the stack at 5000 K, held it at 3200 K for 4.5 ps, cooled it to 1400 K in 9 ps and then to 100 K, and relaxed it. r²SCAN at 500 eV (PAW, Γ point, dipole correction) then relaxed it for up to 12 steps, towards 0.12 eV/Å. Atoms tagged 0 stayed where the potentials put them, and those tagged 2 moved as one body. The undoped stacks' and crystalline oxides' values were calculated beforehand in the DFT code, with the same PAW files. A threshold shift is the vacuum step of a blank, which is the same stack with a layer of HfO₂, less this stack's.", "check_against_measurements": "This method missed its check: for six elements, differences between mean shifts were 0.32 V off, where 0.25 was allowed and predicting no change gives 0.44. That supports a large change's direction, and not its size. The other quantities are unchecked. Measured with Al alone, in other stacks: +40 mV for each 10¹⁴/cm² (Suarez-Segovia et al., IEEE Electron Device Letters), and +0.12 V for 0.56 nm of its oxide (Zheng et al., IEEE Transactions on Electron Devices, 2022). No measured shift was compared for B.", "limits": "There is no silicon channel, gate metal or fixed charge, and the layer was put at the interface by hand. The potentials have no explicit long-range electrostatics. PET-MAD's energies favour large dipoles more than r²SCAN's do, so it probably exaggerates differences between layers. The slab's free faces can set its gap. The melt's height is fixed by an assumed volume for each oxide, which the added thickness mostly repeats.", "note": "This is one small glass. Its step scatters from glass to glass by 0.6 to 1.2 V, depending on the layer, so only the mean of many is a prediction. A state's shares are as the DFT code divides it among the atoms, and another division would give other shares.", "zero_of_the_shifts": "The blank only adds HfO₂ to HfO₂, which should shift nothing, yet its vacuum step lies 0.26 ± 0.05 V from that of the stack with no layer, for an unknown cause. So the zero of these shifts is unsure by about that much, and those from the blank were mostly more negative than the measured ones.", "threshold_shift_of_all_cells_V": {"mean": 0.13, "standard_error": 0.077, "cells": 128, "mean_from_the_stack_with_no_layer": 0.394}, "r2SCAN": {"vacuum_step_hafnia_less_silica_eV": -0.991, "slab_gap_eV": 4.003, "highest_filled_state_shares": {"O": 0.95, "Si": 0.01, "Hf": 0.02, "Al": 0.02, "B": 0.0}, "lowest_empty_state_shares": {"O": 0.39, "Si": 0.0, "Hf": 0.61, "Al": 0.0, "B": 0.0}, "threshold_shift_V": 0.023, "largest_force_left_eV_per_angstrom": 0.078, "dopants": {"Al": {"effective_coordination_number": 4.31, "oxygen_bond_angstrom": 1.822, "share_of_its_oxygens_on_Si": 0.12, "share_of_its_oxygens_on_Hf": 0.83}, "B": {"effective_coordination_number": 2.95, "oxygen_bond_angstrom": 1.372, "share_of_its_oxygens_on_Si": 0.17, "share_of_its_oxygens_on_Hf": 0.67}}, "Si_O_Si_bridges": 45, "oxygens_on_one_Si": 6, "O_O_bonds": 0}, "structure_from_the_learned_potentials": {"cell_angstrom": [10.5, 10.5, 29.0], "elements": "O O O Si O O Si O O Si Si Si O O Si Si O Si O Si O Si Si Si O O Si O Si O O O Si Si O O Si O O Si O O Si O O O O O O O O O O Si O Si Si O O Si O O O O O O O O Si O O O O Hf Hf O O O O O O O O Hf Hf O O Hf O O O Hf O O O O Hf Hf O O O O Hf O Hf O O O Hf O Hf Hf O O O O O Hf Hf Hf O O O Hf Hf O O Hf O Hf O O O Hf O Hf O O O O Hf O Hf O O Al O Al O O Al O B Al O O B O Al O O O O Al", "tags": "01101111001111000100001000001101110101111011110100001100111001111000101021211221222121121211111111222211122221221211122112212211122222112112221111111111111111111111", "positions_angstrom": [[9.99, 1.163, 5.569], [6.81, 1.24, 10.898], [3.759, 6.702, 13.722], [6.334, 0.602, 7.359], [10.144, 8.119, 9.524], [0.604, 3.38, 12.961], [7.238, 3.625, 11.954], [0.38, 9.224, 11.664], [8.33, 4.993, 8.062], [7.31, 4.896, 9.326], [0.105, 1.686, 9.446], [4.251, 8.661, 10.064], [8.311, 9.529, 10.759], [0.664, 2.818, 10.428], [10.016, 8.405, 7.95], [2.273, 7.023, 7.179], [2.165, 5.665, 6.281], [7.61, 6.41, 11.839], [5.89, 4.426, 8.645], [10.462, 2.546, 6.358], [2.137, 4.033, 8.351], [7.879, 7.685, 6.136], [4.229, 3.53, 11.174], [8.198, 4.75, 6.445], [9.816, 9.944, 7.449], [5.176, 10.099, 6.807], [4.969, 8.501, 7.029], [7.59, 0.715, 6.341], [6.694, 1.21, 13.583], [7.179, 6.217, 10.274], [8.616, 7.689, 7.574], [4.378, 2.084, 10.45], [1.274, 3.769, 11.565], [9.579, 8.551, 10.986], [2.608, 6.528, 8.704], [7.758, 3.735, 10.399], [9.007, 10.452, 6.124], [2.822, 2.738, 15.185], [3.869, 4.74, 10.185], [7.845, 0.38, 10.037], [2.173, 0.541, 12.171], [3.49, 7.952, 6.585], [4.763, 7.559, 12.809], [8.927, 7.339, 11.87], [9.097, 1.327, 9.831], [7.358, 10.294, 13.82], [8.546, 9.016, 5.372], [10.154, 2.018, 19.581], [6.987, 0.029, 8.724], [0.841, 7.789, 7.228], [8.214, 6.169, 5.602], [1.482, 3.083, 5.998], [4.473, 7.531, 11.204], [5.248, 0.928, 11.188], [6.249, 7.796, 6.291], [5.566, 3.624, 7.246], [2.469, 5.146, 9.502], [6.318, 6.786, 12.818], [1.044, 0.404, 9.696], [2.477, 4.132, 6.766], [10.492, 2.224, 7.941], [7.604, 2.436, 12.965], [4.999, 9.995, 10.566], [2.678, 9.08, 10.201], [7.901, 4.989, 12.616], [5.664, 2.043, 7.559], [4.088, 3.887, 6.618], [4.992, 8.235, 8.618], [1.623, 10.074, 10.989], [6.736, 4.058, 6.198], [1.402, 5.178, 10.747], [9.41, 3.754, 6.015], [3.603, 0.401, 21.614], [8.96, 0.281, 19.501], [2.19, 5.658, 22.099], [5.001, 1.829, 16.917], [2.66, 9.27, 20.059], [8.811, 2.159, 23.578], [8.813, 9.155, 23.58], [7.801, 5.665, 19.909], [1.075, 0.408, 21.814], [6.326, 3.91, 21.814], [0.753, 9.159, 23.626], [6.611, 5.977, 14.903], [10.107, 0.408, 23.206], [4.772, 3.641, 18.729], [9.817, 6.607, 17.526], [2.191, 9.158, 22.099], [7.665, 3.489, 17.877], [8.812, 5.66, 23.581], [9.204, 2.361, 15.612], [8.92, 3.983, 19.486], [2.274, 0.412, 18.15], [2.591, 2.134, 19.98], [2.641, 5.53, 19.849], [5.093, 0.422, 19.162], [1.828, 1.924, 13.657], [1.112, 2.063, 18.251], [8.854, 7.402, 21.621], [3.561, 9.156, 23.572], [8.855, 0.403, 21.623], [0.752, 2.159, 23.627], [1.037, 5.578, 18.071], [10.372, 5.564, 19.712], [1.256, 9.228, 17.118], [6.327, 0.41, 21.813], [3.601, 3.905, 21.616], [1.073, 3.908, 21.811], [4.854, 7.408, 23.2], [10.214, 3.902, 17.652], [7.443, 9.159, 22.106], [2.189, 2.159, 22.098], [4.935, 8.002, 18.656], [6.0, 2.158, 23.627], [2.942, 5.683, 16.455], [7.788, 8.023, 17.731], [5.391, 4.553, 15.51], [4.854, 0.407, 23.199], [10.107, 3.907, 23.205], [3.872, 3.825, 16.456], [2.658, 8.542, 15.98], [1.076, 7.407, 21.813], [6.328, 7.41, 21.815], [3.316, 7.495, 19.505], [4.854, 3.908, 23.2], [6.001, 5.658, 23.628], [2.256, 3.746, 18.059], [6.309, 9.355, 18.224], [1.72, 7.515, 18.266], [7.441, 2.159, 22.105], [3.559, 2.156, 23.569], [3.561, 5.659, 23.57], [0.754, 5.657, 23.625], [10.106, 7.407, 23.205], [7.567, 9.16, 19.98], [8.976, 7.346, 19.329], [3.603, 7.404, 21.614], [7.59, 2.264, 20.077], [10.071, 9.198, 19.094], [8.852, 3.906, 21.623], [7.442, 5.659, 22.107], [6.001, 9.16, 23.627], [6.193, 2.194, 18.575], [8.237, 5.25, 15.734], [0.061, 0.896, 16.959], [3.32, 3.824, 19.688], [5.386, 7.364, 15.709], [6.416, 9.049, 14.732], [6.201, 1.746, 15.027], [2.851, 3.365, 12.066], [8.768, 3.777, 16.498], [5.222, 1.156, 12.783], [10.158, 1.424, 15.707], [3.6, 7.126, 15.494], [10.222, 8.756, 16.079], [5.85, 10.133, 16.204], [5.665, 1.025, 16.023], [5.606, 3.884, 11.946], [8.909, 7.662, 16.331], [7.726, 7.806, 15.018], [5.124, 8.938, 13.505], [7.551, 0.558, 18.104], [0.434, 1.032, 14.651], [3.372, 0.402, 19.659]]}, "structure_after_r2SCAN": {"cell_angstrom": [10.5, 10.5, 29.0], "elements": "O O O Si O O Si O O Si Si Si O O Si Si O Si O Si O Si Si Si O O Si O Si O O O Si Si O O Si O O Si O O Si O O O O O O O O O O Si O Si Si O O Si O O O O O O O O Si O O O O Hf Hf O O O O O O O O Hf Hf O O Hf O O O Hf O O O O Hf Hf O O O O Hf O Hf O O O Hf O Hf Hf O O O O O Hf Hf Hf O O O Hf Hf O O Hf O Hf O O O Hf O Hf O O O O Hf O Hf O O Al O Al O O Al O B Al O O B O Al O O O O Al", "tags": "01101111001111000100001000001101110101111011110100001100111001111000101021211221222121121211111111222211122221221211122112212211122222112112221111111111111111111111", "positions_angstrom": [[9.99, 1.163, 5.569], [6.847, 1.176, 10.931], [3.828, 6.725, 13.661], [6.334, 0.602, 7.359], [10.189, 8.115, 9.514], [0.73, 3.376, 13.001], [7.266, 3.674, 11.945], [0.407, 9.289, 11.635], [8.33, 4.993, 8.062], [7.31, 4.896, 9.326], [0.124, 1.687, 9.444], [4.248, 8.672, 10.042], [8.323, 9.476, 10.718], [0.646, 2.811, 10.458], [10.016, 8.405, 7.95], [2.273, 7.023, 7.179], [2.165, 5.665, 6.281], [7.666, 6.457, 11.793], [5.89, 4.426, 8.645], [10.462, 2.546, 6.358], [2.137, 4.033, 8.351], [7.879, 7.685, 6.136], [4.292, 3.566, 11.129], [8.198, 4.75, 6.445], [9.816, 9.944, 7.449], [5.176, 10.099, 6.807], [4.969, 8.501, 7.029], [7.59, 0.715, 6.341], [6.782, 1.212, 13.473], [7.214, 6.235, 10.246], [8.616, 7.689, 7.574], [4.479, 2.136, 10.395], [1.315, 3.756, 11.566], [9.632, 8.565, 10.968], [2.608, 6.528, 8.704], [7.774, 3.748, 10.394], [9.007, 10.452, 6.124], [3.034, 2.757, 15.105], [3.896, 4.775, 10.159], [7.868, 0.348, 10.028], [2.298, 0.544, 12.079], [3.49, 7.952, 6.585], [4.822, 7.602, 12.765], [9.019, 7.325, 11.834], [9.126, 1.288, 9.834], [7.43, 10.283, 13.654], [8.546, 9.016, 5.372], [10.446, 2.081, 19.448], [6.987, 0.029, 8.724], [0.841, 7.789, 7.228], [8.214, 6.169, 5.602], [1.482, 3.083, 5.998], [4.518, 7.551, 11.169], [5.262, 0.942, 11.169], [6.249, 7.796, 6.291], [5.566, 3.624, 7.246], [2.478, 5.148, 9.497], [6.396, 6.871, 12.757], [1.103, 0.428, 9.645], [2.477, 4.132, 6.766], [10.492, 2.224, 7.941], [7.679, 2.468, 12.894], [4.944, 10.037, 10.526], [2.665, 9.038, 10.152], [7.924, 5.042, 12.614], [5.664, 2.043, 7.559], [4.088, 3.887, 6.618], [4.992, 8.235, 8.618], [1.671, 10.089, 10.936], [6.736, 4.058, 6.198], [1.422, 5.166, 10.749], [9.41, 3.754, 6.015], [3.916, 0.44, 21.434], [9.246, 0.347, 19.293], [2.503, 5.697, 21.919], [5.184, 1.849, 16.814], [2.957, 9.315, 19.877], [9.124, 2.198, 23.399], [9.126, 9.194, 23.4], [8.093, 5.707, 19.733], [1.388, 0.448, 21.634], [6.639, 3.949, 21.634], [1.066, 9.198, 23.446], [6.839, 6.004, 14.79], [10.42, 0.447, 23.026], [5.065, 3.698, 18.574], [10.084, 6.633, 17.368], [2.504, 9.197, 21.92], [7.943, 3.538, 17.709], [9.125, 5.699, 23.401], [9.405, 2.372, 15.47], [9.225, 4.038, 19.316], [2.514, 0.455, 17.991], [2.89, 2.17, 19.805], [2.944, 5.567, 19.686], [5.379, 0.454, 19.01], [2.029, 1.92, 13.599], [1.377, 2.11, 18.097], [9.167, 7.442, 21.442], [3.874, 9.195, 23.392], [9.168, 0.442, 21.443], [1.066, 2.198, 23.447], [1.338, 5.619, 17.886], [10.669, 5.568, 19.546], [1.423, 9.259, 17.032], [6.64, 0.45, 21.634], [3.914, 3.944, 21.436], [1.386, 3.947, 21.631], [5.167, 7.447, 23.021], [10.504, 3.934, 17.453], [7.756, 9.198, 21.927], [2.502, 2.198, 21.919], [5.228, 8.006, 18.51], [6.314, 2.197, 23.448], [3.158, 5.719, 16.389], [8.042, 8.031, 17.577], [5.612, 4.592, 15.397], [5.167, 0.446, 23.02], [10.42, 3.946, 23.025], [4.116, 3.837, 16.358], [2.854, 8.572, 15.917], [1.389, 7.446, 21.633], [6.641, 7.449, 21.636], [3.593, 7.535, 19.338], [5.167, 3.947, 23.02], [6.314, 5.697, 23.448], [2.536, 3.776, 17.935], [6.576, 9.385, 18.092], [1.95, 7.548, 18.165], [7.754, 2.198, 21.926], [3.872, 2.195, 23.39], [3.874, 5.698, 23.391], [1.067, 5.696, 23.446], [10.42, 7.446, 23.025], [7.878, 9.215, 19.8], [9.258, 7.377, 19.148], [3.916, 7.443, 21.435], [7.876, 2.292, 19.894], [10.366, 9.255, 18.887], [9.165, 3.946, 21.443], [7.755, 5.698, 21.928], [6.314, 9.199, 23.447], [6.482, 2.244, 18.412], [8.499, 5.325, 15.602], [0.206, 0.924, 16.908], [3.612, 3.868, 19.534], [5.577, 7.405, 15.553], [6.527, 9.039, 14.623], [6.388, 1.752, 14.939], [2.915, 3.357, 12.007], [9.041, 3.828, 16.332], [5.248, 1.206, 12.765], [10.344, 1.429, 15.631], [3.778, 7.162, 15.418], [10.427, 8.786, 15.935], [6.028, 10.148, 16.101], [5.837, 1.03, 15.925], [5.641, 3.941, 11.939], [9.134, 7.656, 16.159], [7.911, 7.848, 14.878], [5.172, 8.992, 13.44], [7.813, 0.603, 17.917], [0.679, 1.016, 14.624], [3.652, 0.443, 19.48]]}, "run_times": ["melt and quench of 2 cells with the learned potential PET-MAD, 64 runs (164 atoms): 2,180 to 7,327 s each on 4 vCPUs (AMD EPYC, Intel Xeon).", "r²SCAN relaxation, 128 runs (164 atoms): 112 to 1,046 s each on 16 vCPUs (AMD EPYC, Intel Xeon).", "HSE06 single point, 4 runs (164 atoms): 366 to 703 s each on 16 vCPUs (AMD EPYC)."]}